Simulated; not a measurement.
{"formula": "ZrNi4Ru", "space_group": "F-43m", "property": "relaxed structure and formation energy", "method": {"name": "r²SCAN", "program": "dft", "known_error": "On magnetic metals in our tests, it missed measured formation enthalpies by 0.08 eV per atom and volumes by 2% on average. Its competing phases and elements may have used any of our builds. Put on one zero, their energies agreed within 0.13 meV per atom in nine of ten, but about one magnetic run in fifty ended in another state."}, "notes": ["A learned potential took the relaxation's first steps, and DFT finished it. No distortion of lower symmetry was looked for, except any that an order of spins or orbitals brings, so the crystal may be unstable against one.", "The hull is built from a list of measured and predicted phases of these elements, in the same method. Most of those were relaxed by a learned potential and then loosely by DFT, which in a few left the potential's cell as it was.", "In our tests the cohesive energies of 22 transition metals missed by 0.4 eV per atom on average, and a compound carries its elements' errors in proportion.", "The states at the Fermi level are averaged over about 0.1 eV.", "The formation energy is relative to ω-Zr (lower in r²SCAN than its usual form), ferromagnetic fcc Ni and hcp Ru.", "Our list of phases has no other structure of this formula, so none was compared.", "The calculation leaves out spin–orbit coupling, which is strong on Ru, and can change or remove the moments, and with them the order and any gap.", "r²SCAN can give a metal moments that are too large, or that the real one lacks, and can choose the wrong order."], "structure": {"cell": {"a": 6.721}, "sites": [["Zr", "4a", 0, 0, 0], ["Ni", "16e", 0.6238, 0.6238, 0.6238], ["Ru", "4c", 0.25, 0.25, 0.25]], "relaxed_in": "r²SCAN", "before_relaxation": {"source": "a calculated one from the Alexandria database", "space_group": "F-43m", "cell": {"a": 6.779}, "sites": [["Zr", "4a", 0, 0, 0], ["Ni", "16e", 0.6241, 0.6241, 0.6241], ["Ru", "4c", 0.25, 0.25, 0.25]]}}, "values": {"formation_energy_eV_per_atom": -0.245, "energy_above_hull_meV_per_atom": 57, "cohesive_energy_eV_per_atom": 5.34, "band_gap_eV": 0.0, "states_at_fermi_level_per_eV_per_atom": 1.32, "unenhanced_sommerfeld_coefficient_mJ_per_K2_per_mol_of_atoms": 3.1, "density_g_per_cm3": 9.35, "volume_Å3_per_atom": 12.65, "magnetic_order": "ferromagnetic", "kind_of_order_is_decided_in_this_method": true, "net_moment_μB_per_formula_unit": 2.67, "dimensions_of_bonding": 3, "is_polar": false, "nearest_neighbours_Å": {"Ni–Ni": 2.35, "Ni–Ru": 2.78, "Zr–Ni": 2.79}, "neighbours": {"Zr": "12 Ni at 2.79 Å and 4 Ru at 2.91 Å", "Ni": "6 Ni (3 at 2.35 and 3 at 2.40 Å), 3 Ru at 2.78 Å and 3 Zr at 2.79 Å [icosahedron]", "Ru": "12 Ni at 2.78 Å and 4 Zr at 2.91 Å"}, "lowest_mixture_of_other_formulas": [{"formula": "Zr2Ni7", "space_group": "C2/m", "share_of_atoms": 0.5, "formation_energy_eV_per_atom": -0.402, "structure_is_from": "the Materials Project"}, {"formula": "ZrNi5", "space_group": "F-43m", "share_of_atoms": 0.333, "formation_energy_eV_per_atom": -0.302, "structure_is_from": "the Materials Project"}, {"formula": "Ru", "share_of_atoms": 0.167}], "energy_above_that_mixture_meV_per_atom": 57}, "run_times": {"relaxation_and_ground_state": ["The learned potential PET-OMat, first guess at the structure, which DFT may not use (6 atoms): 10 s on 4 vCPUs (AMD EPYC).", "r²SCAN single point, 10 runs: from 6 s (6 atoms, 8×8×8 k-mesh, light settings) to 39 s (12 atoms, 256 k-points, spin-polarised, light settings) on 4 vCPUs (Intel Xeon), summing to 3.4 min.", "r²SCAN single point, 3 runs (12 atoms, spin-polarised): from 11 s (256 k-points, light settings) to 31 s (784 k-points) on 16 vCPUs, summing to 69 s.", "r²SCAN relaxation (6 atoms, 8×8×8 k-mesh, spin-polarised, 4 steps): 20 s on 4 vCPUs (Intel Xeon).", "r²SCAN relaxation, 2 runs (12 atoms, 256 k-points, spin-polarised, 6 steps): 19 to 43 s each on 16 vCPUs (Intel Xeon).", "r²SCAN single point, 2 runs (12 atoms, 256 k-points, spin-polarised, light settings): 6.6 to 13 min each on 4 vCPUs (Intel Xeon).", "r²SCAN single point with band energies (6 atoms, 11×11×11 k-mesh, bands at 108 k-points, spin-polarised): 39 s on 4 vCPUs (Intel Xeon).", "Together these used 2.2 vCPU-hours."]}}